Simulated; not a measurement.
{"material": "amorphous Hf₀.₉Si₀.₁O₂ on monolayer WSe₂", "family": "amorphous insulators on monolayer channels", "design": {"channel": "WSe2", "host": "Hf", "guest": "Si", "share": 0.1, "nitrogen": 0}, "what": "one cell of amorphous Hf₀.₉Si₀.₁O₂", "formula": "Hf30O66Si3", "method": "Quenched from the melt with the learned potential PET-MAD, which also gave the vibrations, and relaxed with its cell in r²SCAN (our DFT code). The gap with vibrations is from one snapshot, so its difference from the gap at rest is noisy. A gap is at Γ. It passes over one filled level for every 20 anions, and up to as many empty ones that are spread over fewer than ten atoms. The optical permittivity is from r²SCAN in VASP.", "check_against_measurements": {"summary": "This method failed its check, against 20 barriers for holes by photoemission on MoS₂ and WS₂ of one or more layers. A change of insulator was 1.31 eV off (root mean square), where 0.5 was allowed and predicting no change gives 1.28. The values were 1.0 eV off, and the worst, one each of TiO₂ and ZnO, 2.5 eV. Three changes of channel on silica were 0.95 eV off, against 0.57. Six conduction edges by internal photoemission were from 0.4 eV too low to 1.4 eV too high. These figures are from before hydrogen was tethered to the anions in the melt. The channel's gap, which the barrier for electrons subtracts, is unchecked, as are the density, the permittivity and the bonds.", "properties": {}}, "caveats": ["By our own rule, a cell is partly crystallised if its cations' strongest Bragg peak is over half a perfect crystal's. Glassy ones have 0.15 to 0.4 of it, and some lie between.", "The hybrid's gaps of these glasses can miss those of real films by about 2 eV either way. Silica's is 9.9 eV against a measured 8.9 (Afanas'ev and Stesmans, 2000)."], "quench_ps": 13.8, "partly_crystallised": false, "density_g_cm3": 7.673, "optical_permittivity_zz": 3.608, "gap_ev": {"r2scan": 4.45, "hse06": 5.526, "dielectric_dependent_pbe0": 6.54, "dielectric_dependent_pbe0_with_vibrations": 6.087}, "cations": {"Hf": {"anions_around": 6.067, "median_bond_angstrom": 2.095}, "Si": {"anions_around": 4.0, "median_bond_angstrom": 1.628}}, "largest_force_left_ev_angstrom": 0.049, "structure_from_learned_potential": {"lattice_angstrom": [[11.205, 0.0, 0.0], [0.0, 11.205, 0.0], [0.0, 0.0, 11.205]], "sites_fractional": [["Hf", 0.7142, 0.4868, 0.6663], ["O", 0.878, 0.4241, 0.6339], ["O", 0.3253, 0.5495, 0.8954], ["O", 0.3095, 0.0105, 0.8454], ["Hf", 0.3035, 0.8866, 0.4373], ["Hf", 0.7257, 0.6295, 0.914], ["Hf", 0.3808, 0.2236, 0.4041], ["Hf", 0.3809, 0.548, 0.5777], ["O", 0.9073, 0.6209, 0.8824], ["O", 0.6729, 0.9304, 0.1331], ["O", 0.6837, 0.6591, 0.7283], ["Hf", 0.1152, 0.6549, 0.3927], ["O", 0.3885, 0.3676, 0.5392], ["O", 0.1378, 0.8442, 0.363], ["O", 0.1667, 0.4251, 0.0922], ["Hf", 0.9905, 0.9595, 0.3697], ["Hf", 0.346, 0.0237, 0.681], ["O", 0.765, 0.0924, 0.5789], ["Hf", 0.736, 0.3107, 0.9708], ["O", 0.7783, 0.6394, 0.0875], ["O", 0.8893, 0.5985, 0.3173], ["O", 0.6769, 0.827, 0.5123], ["O", 0.173, 0.5867, 0.2388], ["O", 0.474, 0.0849, 0.0614], ["O", 0.2227, 0.5264, 0.6814], ["Hf", 0.5676, 0.7673, 0.6442], ["O", 0.9265, 0.881, 0.522], ["O", 0.7361, 0.8099, 0.9362], ["Hf", 0.823, 0.7287, 0.4432], ["Hf", 0.0304, 0.9232, 0.6585], ["Hf", 0.2451, 0.6692, 0.7932], ["O", 0.7151, 0.4539, 0.8532], ["O", 0.5103, 0.6467, 0.5035], ["O", 0.2456, 0.2019, 0.9981], ["Hf", 0.4863, 0.4572, 0.8949], ["Hf", 0.9044, 0.4595, 0.4536], ["O", 0.8387, 0.2414, 0.8243], ["Hf", 0.1948, 0.352, 0.7283], ["O", 0.3589, 0.3175, 0.7944], ["O", 0.5594, 0.2835, 0.9067], ["Hf", 0.8777, 0.2413, 0.2229], ["O", 0.1684, 0.6857, 0.9676], ["O", 0.8798, 0.8351, 0.3037], ["O", 0.7512, 0.5643, 0.5036], ["O", 0.4147, 0.5954, 0.1895], ["Si", 0.9054, 0.115, 0.8567], ["Hf", 0.503, 0.2799, 0.6681], ["O", 0.7262, 0.1906, 0.1217], ["O", 0.0823, 0.4699, 0.4176], ["O", 0.5008, 0.1614, 0.5275], ["O", 0.0648, 0.2786, 0.6188], ["O", 0.2709, 0.6597, 0.4763], ["Hf", 0.4915, 0.4007, 0.1983], ["O", 0.109, 0.7884, 0.7642], ["O", 0.682, 0.7102, 0.2857], ["Hf", 0.6239, 0.0136, 0.5198], ["Hf", 0.0876, 0.2727, 0.0157], ["O", 0.8972, 0.8599, 0.7797], ["O", 0.6533, 0.4232, 0.0994], ["O", 0.651, 0.9024, 0.7363], ["O", 0.4196, 0.8242, 0.3253], ["O", 0.4566, 0.913, 0.5779], ["O", 0.1904, 0.2504, 0.4123], ["O", 0.0014, 0.1217, 0.96], ["O", 0.0623, 0.0659, 0.5068], ["O", 0.3222, 0.0529, 0.3977], ["Hf", 0.1611, 0.3933, 0.276], ["O", 0.5839, 0.4996, 0.3149], ["Hf", 0.8616, 0.2343, 0.6218], ["Hf", 0.5098, 0.676, 0.3209], ["O", 0.3356, 0.3783, 0.2974], ["Hf", 0.7407, 0.5355, 0.228], ["O", 0.9118, 0.0754, 0.2721], ["Hf", 0.2725, 0.5639, 0.0749], ["O", 0.0577, 0.2633, 0.2071], ["O", 0.5159, 0.4734, 0.7015], ["O", 0.6775, 0.3107, 0.6355], ["Hf", 0.6002, 0.0796, 0.1825], ["O", 0.7899, 0.0316, 0.8859], ["O", 0.3969, 0.6985, 0.7041], ["Hf", 0.7962, 0.814, 0.14], ["O", 0.9031, 0.2732, 0.4538], ["O", 0.8143, 0.3895, 0.2994], ["O", 0.6258, 0.0338, 0.3535], ["O", 0.0943, 0.3612, 0.8605], ["O", 0.9773, 0.6559, 0.5105], ["O", 0.8957, 0.3269, 0.0573], ["O", 0.5529, 0.6085, 0.9458], ["Hf", 0.0021, 0.7556, 0.9156], ["O", 0.504, 0.2327, 0.27], ["O", 0.2526, 0.171, 0.6224], ["Hf", 0.3971, 0.155, 0.9248], ["O", 0.4832, 0.122, 0.7512], ["O", 0.3997, 0.413, 0.0483], ["Si", 0.136, 0.188, 0.53], ["O", 0.2131, 0.9175, 0.6048], ["O", 0.9683, 0.082, 0.7269], ["Si", 0.7627, 0.9019, 0.8285], ["O", 0.9492, 0.8423, 0.0573]]}, "structure_after_r2scan": {"lattice_angstrom": [[10.948, 0.024, -0.081], [0.024, 11.472, 0.097], [-0.081, 0.097, 11.194]], "sites_fractional": [["Hf", 0.7139, 0.4881, 0.6675], ["O", 0.8798, 0.4228, 0.6368], ["O", 0.3204, 0.5413, 0.8889], ["O", 0.3106, 0.0138, 0.8486], ["Hf", 0.3049, 0.8963, 0.4359], ["Hf", 0.7237, 0.631, 0.9131], ["Hf", 0.382, 0.2225, 0.4002], ["Hf", 0.3782, 0.5408, 0.5722], ["O", 0.9085, 0.6242, 0.8793], ["O", 0.6866, 0.942, 0.1318], ["O", 0.6821, 0.6577, 0.7267], ["Hf", 0.111, 0.6554, 0.3814], ["O", 0.3902, 0.3644, 0.5343], ["O", 0.139, 0.8439, 0.3629], ["O", 0.1644, 0.4222, 0.09], ["Hf", 0.9898, 0.9593, 0.3713], ["Hf", 0.3485, 0.0252, 0.685], ["O", 0.7638, 0.0939, 0.5824], ["Hf", 0.7402, 0.3141, 0.9746], ["O", 0.7791, 0.642, 0.0863], ["O", 0.8965, 0.6101, 0.3196], ["O", 0.6751, 0.8253, 0.5111], ["O", 0.1654, 0.583, 0.2296], ["O", 0.4749, 0.0804, 0.0668], ["O", 0.2184, 0.5181, 0.6747], ["Hf", 0.563, 0.7636, 0.64], ["O", 0.9254, 0.8819, 0.5236], ["O", 0.7285, 0.8088, 0.9347], ["Hf", 0.8254, 0.7313, 0.446], ["Hf", 0.0295, 0.9265, 0.6612], ["Hf", 0.2384, 0.6584, 0.7847], ["O", 0.7152, 0.4559, 0.8557], ["O", 0.514, 0.6409, 0.5065], ["O", 0.2507, 0.2042, 0.0002], ["Hf", 0.486, 0.4538, 0.8937], ["Hf", 0.9078, 0.4634, 0.4574], ["O", 0.8332, 0.237, 0.827], ["Hf", 0.1914, 0.3481, 0.7265], ["O", 0.3596, 0.3156, 0.7928], ["O", 0.559, 0.2831, 0.9176], ["Hf", 0.8818, 0.2454, 0.2322], ["O", 0.1696, 0.6812, 0.9614], ["O", 0.8781, 0.8388, 0.3049], ["O", 0.7553, 0.567, 0.505], ["O", 0.4123, 0.5967, 0.1895], ["Si", 0.9021, 0.1126, 0.8604], ["Hf", 0.5018, 0.278, 0.6655], ["O", 0.7288, 0.198, 0.1287], ["O", 0.0854, 0.4726, 0.4171], ["O", 0.4988, 0.1573, 0.5292], ["O", 0.059, 0.2751, 0.6164], ["O", 0.2746, 0.6417, 0.4596], ["Hf", 0.4958, 0.4024, 0.2006], ["O", 0.1108, 0.7898, 0.7613], ["O", 0.6792, 0.7111, 0.2824], ["Hf", 0.6242, 0.0091, 0.5238], ["Hf", 0.0883, 0.2711, 0.0175], ["O", 0.8949, 0.8616, 0.7808], ["O", 0.6581, 0.4272, 0.1029], ["O", 0.6465, 0.9005, 0.7311], ["O", 0.422, 0.823, 0.3329], ["O", 0.4545, 0.9139, 0.5777], ["O", 0.1891, 0.2514, 0.4151], ["O", 0.9965, 0.1231, 0.9683], ["O", 0.0576, 0.0683, 0.5083], ["O", 0.321, 0.0564, 0.3879], ["Hf", 0.1586, 0.3956, 0.2741], ["O", 0.5877, 0.501, 0.3171], ["Hf", 0.8571, 0.2359, 0.6224], ["Hf", 0.5053, 0.6736, 0.3228], ["O", 0.3356, 0.3777, 0.2959], ["Hf", 0.7444, 0.5416, 0.2275], ["O", 0.9091, 0.081, 0.2822], ["Hf", 0.2704, 0.5601, 0.0705], ["O", 0.0638, 0.2589, 0.2096], ["O", 0.5154, 0.4686, 0.7003], ["O", 0.6779, 0.3143, 0.6343], ["Hf", 0.6062, 0.0818, 0.1859], ["O", 0.7855, 0.0279, 0.885], ["O", 0.3902, 0.6931, 0.6968], ["Hf", 0.7963, 0.8136, 0.1397], ["O", 0.89, 0.2782, 0.4518], ["O", 0.8383, 0.4055, 0.2914], ["O", 0.6218, 0.0308, 0.3569], ["O", 0.0909, 0.3547, 0.8581], ["O", 0.9844, 0.6594, 0.5133], ["O", 0.9008, 0.3292, 0.0606], ["O", 0.5486, 0.6043, 0.9431], ["Hf", 0.0031, 0.7567, 0.9137], ["O", 0.5092, 0.236, 0.2696], ["O", 0.2514, 0.1698, 0.6261], ["Hf", 0.4015, 0.1532, 0.9275], ["O", 0.4873, 0.1245, 0.7538], ["O", 0.4007, 0.4179, 0.0506], ["Si", 0.1336, 0.1867, 0.5307], ["O", 0.2141, 0.9234, 0.6037], ["O", 0.9703, 0.0807, 0.7339], ["Si", 0.7578, 0.9019, 0.8285], ["O", 0.9528, 0.8354, 0.0588]]}, "run_times": ["r²SCAN and HSE06 on the channel in our DFT code, 2 runs (3 to 12 atoms): 24 to 45 s each on 16 vCPUs (AMD EPYC, Intel Xeon).", "melt, quench and vibrations of the glass with PET-MAD, 6 runs (99 atoms): 1,576 to 2,757 s each on 4 vCPUs (AMD EPYC).", "r²SCAN relaxation of the glass in our DFT code, 6 runs (99 atoms): 158 to 299 s each on 16 vCPUs (AMD EPYC, Intel Xeon).", "levels of the glass in our DFT code, once with HSE06 and twice with dielectric-dependent PBE0, 6 runs (99 atoms): 419 to 753 s each on 16 vCPUs (AMD EPYC, Intel Xeon).", "melt and quench of the film with PET-MAD, 16 runs (132 atoms): 830 to 1,833 s each on 4 vCPUs (AMD EPYC, Intel Xeon).", "relaxation of the sheet on the film with PET-MAD and D3, 16 runs (168 atoms): 453 to 750 s each on 4 vCPUs (AMD EPYC).", "r²SCAN+rVV10 relaxation of the stack in our DFT code, 16 runs (168 atoms): 106 to 596 s each on 16 vCPUs (AMD EPYC, Intel Xeon)."]}